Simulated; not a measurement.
{"formula": "CsNpBr6", "space_group": "R-3m", "property": "Mössbauer parameters", "of": {"nucleus": "237Np"}, "method": {"name": "r²SCAN", "program": "dft", "known_error": "In our tests its isomer shifts missed 6 measured ones by 6 mm/s on average, of a range of 92."}, "notes": ["The parameters are for atoms at rest. They are calculated with harder PAW data than usual. Velocities are for the γ ray of 59.54 keV. They are calculated without the U, on the structure and in the magnetic order that r²SCAN+U gave. The coupling is eQVzz, for the ground level's tabulated quadrupole moment Q of +3886 mb (Stone, IAEA, INDC(NDS)-0833, 2021).", "The isomer shift is against NpAl₂, from the density at the nucleus by a straight line that is fitted to the measured shifts of 6 sites. So few sites, of which only one is in a metal, make the known error itself unsure. The one of Np(VI) was missed by 16 mm/s when it was left out of the fit. We haven't compared this nucleus's calculated couplings with measured ones.", "Spin–orbit coupling is left out, which can move the gradients at and beside Np. In our tests it moved some heavy elements' by next to nothing, and Bi's in Bi₂Se₃ by over half.", "The gradients are those of the magnetic state, whose order, uneven filling of the orbitals or slight distortion can give a site a gradient or an asymmetry that the structure's symmetry forbids.", "The remaining notes are on the crystal's structure and ground state.", "The ground state's moments on neptunium are the spins alone, without the orbital moments that spin–orbit coupling brings. The real moments on neptunium, and their order, may be quite different, or they may vanish.", "r²SCAN+U can choose the wrong magnetic order, or give one to a crystal that really has none."], "caution": "The crystal's structure or ground state is in some doubt; see the notes after the results.", "structure": {"cell": {"a": 10.635, "c": 9.604}, "sites": [["Cs", "3a", 0, 0, 0], ["Np", "3b", 0, 0, 0.5], ["Br", "18h", 0.1189, 0.8811, 0.6628]], "relaxed_in": "r²SCAN+U (U = 1 eV on Np)", "starting_structure": "a calculated one from the Open Quantum Materials Database"}, "values": {"sites": {"Np": {"isomer_shift_mm_per_s": -18, "quadrupole_coupling_mm_per_s": null}}}, "ground_state": {"method": "r²SCAN+U", "program": "dft", "energy_above_hull_meV_per_atom": 68, "magnetic_order": "antiferromagnetic"}, "notes_on_the_results": {"notes": ["At Np the calculation gives a quadrupole coupling eQVzz of +8.07 mm/s, from Vzz = +4.13 at 47° to its shortest bond (to Br) and η = 0.40, with Vzz in 10²¹ V/m².", "No quadrupole coupling is given as a value, since the f shell may be partly filled, and this calculation can't be relied on for which of its orbitals are filled.", "No hyperfine field is given, since at Np it usually comes mostly from the 5f electrons' orbital moment, which needs spin–orbit coupling.", "The remaining notes are on the crystal's structure and ground state.", "An order of the f orbitals strains the crystal by up to 0.8% and shifts atoms by up to 0.02 Å, which is averaged out in the structure that is given.", "The electrons with a U may settle in several states, and this is the lowest that a search found in this cell."]}, "run_times": {"this_property": ["r²SCAN single point, 2 runs (16 atoms, spin-polarised): 52 s (72 k-points) and 60 s (18 k-points) on 16 vCPUs.", "r²SCAN single point with electric field gradients (16 atoms, 72 k-points, spin-polarised, 800 eV cutoff): 4.8 min on 16 vCPUs (AMD EPYC).", "Together these used 1.8 vCPU-hours."]}}